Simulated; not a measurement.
{"formula": "BaSr2Ga2Sn2", "space_group": "Immm", "property": "Bader charges", "method": {"name": "r²SCAN, with Bader's analysis of the density", "program": "our DFT code", "known_error": "In our tests on over 100 crystals, our DFT code's and VASP's mean charges of an element differed by 0.01 e in the median, and by about 0.3 e at most, in perchlorates, where our DFT code's match a calculation with all the electrons."}, "notes": ["A Bader charge is not an oxidation state: in a salt it's usually smaller, and in an alloy it also counts how the atoms share the space.", "Our own script averages the atoms' charges, and gives any maximum of the density on a bond between two like atoms of a non-metal or metalloid to those atoms.", "Electrons between the atoms, as in an electride, count as an atom's unless the density has a maximum there.", "The values leave out spin–orbit coupling."], "structure": {"cell": {"a": 4.502, "b": 5.08, "c": 19.744}, "sites": [["Ba", "2a", 0, 0, 0], ["Sr", "4j", 0.5, 0, 0.1811], ["Ga", "4i", 0, 0, 0.4377], ["Sn", "4j", 0.5, 0, 0.3587]], "relaxed_in": "r²SCAN", "starting_structure": "a calculated one from the Open Quantum Materials Database"}, "values": {"mean_charges_e": {"Ba": 1.21, "Sr": 1.35, "Ga": -0.6, "Sn": -1.35}, "mean_basin_volumes_Å3": {"Ba": 29.5, "Sr": 23.0, "Ga": 27.8, "Sn": 47.4}}, "ground_state": {"method": "r²SCAN", "program": "our DFT code", "energy_above_hull_meV_per_atom": 0, "magnetic_order": "none"}, "run_times": {"this_property": ["Our DFT code, r²SCAN single point with Bader charges (7 atoms, 480 k-points): 28 s on 4 vCPUs (AMD EPYC)."]}}